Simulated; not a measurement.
{"property": "how strain changes a hop's barrier", "host": "rock-salt TaC", "formula": "TaC", "defect": "O on a site of C paired with a vacancy of C", "symbol": "O_C–v_C", "method": "Plane-wave PAW DFT, in a supercell of 128 sites with 4×4×4 k-points, Methfessel–Paxton smearing of 0.2 eV and the defect's own symmetry, at 0 K and without vibrations, dispersion or spin–orbit coupling. The starts are the lowest form and the highest saddle of the lowest path for long-range travel that a search with elastic bands had found in r²SCAN, without strain and with an older build. That path keeps the vacancy within 4.5 Å of the guest. PBEsol relaxed the atoms to 0.005 eV/Å without strain, and to 0.01 at each strain of the series. The saddle, to twice those forces, came from a minimum-mode search on 2×2×2 k-points that tested its curvature and order once but not its ends, and was mostly followed by relaxations across that mode and our own Newton steps along it. r²SCAN and RPBE each moved the atoms again, without strain. Each method has its own lattice and elastic constants, and its cutoff's middle is 510 eV in PBEsol, 570 eV in r²SCAN and 510 eV in RPBE. Each relaxed cell was searched for lower electronic states of that symmetry. A strained one starts from the unstrained structure and magnetic order, so another form may come lower under strain. Dipoles come from the stress less the perfect supercell's, averaged over the defect's own symmetry.", "known_error": "This kind missed its check against measurements. The main methods missed five measured migration volumes, all small and four of them in metals, by 93% of their mean size on average, and one in its sign. PBEsol came within 15% on average of ten activation volumes of diffusion in Cu, Ag, Au and Al, but those are mostly the vacancy's formation. Five interstitials' anisotropies at rest in bcc metals came within 4% on average, though four were measured only as one range. No compound or saddle's anisotropy was checked. The k-mesh suits the barrier and the migration volume, in which its error mostly cancels, but is coarse for each state's own relaxation volume and dipole. ", "definitions": "Strain and stress are positive in tension. The conventional cell's a lies along x and its b in the plane of x and y, and tensors are listed as xx, yy, zz, yz, xz and xy. The elastic dipole is minus the formation energy's slope in the strain, with the atoms' chemical potentials fixed. The relaxation volume is that energy's slope in the pressure, where 1 Å³ is 6.24 meV/GPa. It's the crystal's change of volume at a fixed number of sites. An atom's listed neighbours are only its nearest, and may leave out bonds that are over about a tenth longer. So these volumes and the series leave out the new site that a vacancy's atom may take elsewhere, which its formation volume and enthalpy would include. The barrier is the saddle's energy over the lowest form's, which needn't lie beside it, and leaves out the defect's formation. The migration dipole is the saddle's less the mean over the lowest form's orientations, and a positive migration volume means that pressure raises the barrier. Under biaxial strain the crystal is a film on the named plane with a free face, and under uniaxial stress a bar along the named direction with free sides, both by linear elasticity. Slopes are for the printed orientation under each equivalent plane or direction. The series takes at each sign the one that lowers the energy most, as if the defect could turn, and does so for the form and the saddle separately, so it gives the easiest copy of this hop, which needn't be enough for long-range travel. The barrier's slopes hold only while a strain splits the lowest form's orientations by less than kT.", "notes": ["The series changes the barrier by more than the margin at which the search met another form. No such rival was strained, so at the larger strains this needn't be the barrier to travel."], "host_crystal": {"space_group": "Fm-3m", "a_b_c_Å": {"PBEsol": [4.439, 4.439, 4.439], "r²SCAN": [4.462, 4.462, 4.462], "RPBE": [4.495, 4.495, 4.495]}, "volume_per_atom_Å3": {"PBEsol": 10.93, "r²SCAN": 11.1, "RPBE": 11.35}, "bulk_modulus_GPa": {"PBEsol": 342, "r²SCAN": 336, "RPBE": 310}, "elastic_constants_in_PBEsol_GPa": {"C11": 774, "C12": 125, "C44": 185}}, "lowest_form": {"structure_in_PBEsol": {"point_group_within_0.04_Å": "mm2", "in_words": "One O has 6 Ta at 2.31 to 2.34 Å, and lies on a site of C, which in the perfect crystal has 6 neighbours at a mean 2.22 Å. A site of C, which in the perfect crystal has 6 neighbours at a mean 2.22 Å, is empty, with 6 Ta at 2.26 to 2.29 Å from its middle.", "nearest_atoms_Å": ["O -1.11 -1.11 0.00", "Ta -1.15 1.20 0.00", "Ta 1.10 1.10 -2.26", "Ta 1.20 -1.15 0.00", "Ta 1.10 1.10 2.26", "Ta 1.12 3.40 0.00", "Ta 3.40 1.12 0.00", "Ta -1.10 -1.10 -2.34", "Ta -1.10 -3.45 0.00", "Ta -1.10 -1.10 2.34", "Ta -3.45 -1.10 0.00"]}, "Bader_charges_and_volumes_in_PBEsol": "O -1.40 e and 10.3 Å³; the perfect host's C -1.86 e and 10.9 Å³; the perfect host's Ta +1.86 e and 10.9 Å³", "elastic_dipole_eV": {"PBEsol": [-1.4, -1.4, -2.4, 0.0, 0.0, -0.1], "r²SCAN": [-1.1, -1.1, -2.4, 0.0, 0.0, 0.3], "RPBE": [0.4, 0.4, -0.8, 0.0, 0.0, -0.2]}, "relaxation_volume_Å3": {"PBEsol": -0.8, "r²SCAN": -0.7, "RPBE": 0.0}}, "saddle": {"structure_in_PBEsol": {"point_group_within_0.04_Å": "1", "in_words": "One O has 4 Ta at 2.15 to 2.37 Å, and lies 0.32 Å from a site of C, which in the perfect crystal has 6 neighbours at a mean 2.22 Å. One C lies between the sites, with 3 Ta at 1.96 to 2.05 Å. A site of C, which in the perfect crystal has 6 neighbours at a mean 2.22 Å, is empty, with 6 Ta at 2.14 to 2.37 Å from its middle. A site of C, which in the perfect crystal has 6 neighbours at a mean 2.22 Å, is empty, with 6 Ta at 2.27 to 2.40 Å from its middle.", "nearest_atoms_Å": ["O -1.68 -0.84 -1.04", "C 0.13 0.05 0.53", "Ta 0.93 -0.83 -1.02", "Ta 0.84 1.64 1.51", "Ta -1.50 -0.73 1.51", "Ta -1.36 1.50 -0.78", "Ta -3.81 -0.72 -0.86", "Ta -1.44 -0.72 -3.20", "Ta -1.44 -3.04 -0.86", "Ta 0.77 1.49 -3.12", "Ta 0.78 3.77 -0.85", "Ta 0.76 -2.98 1.35", "Ta 3.04 -0.70 1.36", "Ta 0.79 -0.72 3.67", "Ta 3.08 1.52 -0.86"]}, "Bader_charges_and_volumes_in_PBEsol": "O -1.35 e and 9.9 Å³; C -1.52 e and 11.3 Å³", "elastic_dipole_eV": {"PBEsol": [8.2, 6.8, 15.6, 7.2, -3.0, 2.7], "r²SCAN": [9.6, 6.1, 15.7, 7.2, -2.7, 2.3], "RPBE": [10.4, 8.0, 16.5, 6.8, -2.7, 2.2]}, "relaxation_volume_Å3": {"PBEsol": 4.8, "r²SCAN": 5.0, "RPBE": 6.0}}, "hop": {"largest_moves_between_its_ends": "C by (-0.9, 1.1, -1.1) Å", "barrier_eV": {"PBEsol": 3.24, "r²SCAN": 3.17, "RPBE": 2.96}, "migration_dipole_eV": {"PBEsol": [9.9, 8.5, 17.3, 7.2, -3.0, 2.7], "r²SCAN": [11.2, 7.7, 17.3, 7.2, -2.7, 2.3], "RPBE": [10.4, 8.0, 16.5, 6.8, -2.7, 2.2]}, "migration_volume_Å3": {"PBEsol": 5.6, "r²SCAN": 5.7, "RPBE": 6.0}, "slopes_of_the_barrier": {"meV_per_%_of_biaxial_strain": {"(0 0 1)": {"PBEsol": -128, "r²SCAN": -127, "RPBE": -125}, "(0 1 0)": {"PBEsol": -245, "r²SCAN": -257, "RPBE": -241}, "(1 0 0)": {"PBEsol": -227, "r²SCAN": -210, "RPBE": -208}}, "meV_per_%_of_strain_under_uniaxial_stress": {"[1 0 0]": {"PBEsol": -63, "r²SCAN": -74, "RPBE": -67}, "[0 1 0]": {"PBEsol": -47, "r²SCAN": -34, "RPBE": -39}, "[0 0 1]": {"PBEsol": -148, "r²SCAN": -144, "RPBE": -138}}}, "classical_rates_with_an_assumed_prefactor_of_1e13_per_s": {"at_400_°C": {"log10_of_hops_per_s": {"PBEsol": -11.3, "r²SCAN": -10.7, "RPBE": -9.2}, "factor_at_1_GPa_of_pressure": {"PBEsol": 0.55, "r²SCAN": 0.54, "RPBE": 0.52}, "range_of_the_methods_in_decades": 2.1}}}, "agreement_of_the_methods": "Each of the defect's volumes and slopes has 3 methods. Of the 9 that aren't close to zero, they agree on every sign, and their range is a median 8% of the largest size.", "series_in_PBEsol": {"hydrostatic_pressure": {"volume_change_%": [-1.5, 0.0, 1.5], "pressure_GPa": [5.29, 0.0, -4.95], "lowest_form": {"mean_distance_from_O_to_its_6_nearest_Ta_Å": [2.314, 2.332, 2.349], "mean_distance_from_an_empty_site_of_C_to_its_neighbours_Å": [2.249, 2.271, 2.293]}, "saddle": {"mean_distance_from_O_to_its_4_nearest_Ta_Å": [2.218, 2.231, 2.243], "mean_distance_from_an_empty_site_of_C_to_its_neighbours_less_any_that_has_left_its_site_Å": [2.28, 2.297, 2.314]}, "barrier_eV": [3.423, 3.243, 3.066]}, "biaxial_strain_on_(0 0 1)_unless_another_is_named": {"strain_%": [-2.0, -1.0, 0.0, 1.0, 2.0], "stress_GPa": [-19.4, -9.12, 0.0, 8.07, 15.19], "volume_change_per_unit_strain": 1.68, "lowest_form": {"plane": ["(0 1 0)", "(0 1 0)", null, "(0 0 1)", "(0 0 1)"], "mean_distance_from_O_to_its_6_nearest_Ta_Å": [2.296, 2.313, 2.332, 2.353, 2.376], "mean_distance_from_an_empty_site_of_C_to_its_neighbours_Å": [2.225, 2.248, 2.271, 2.296, 2.323]}, "saddle": {"plane": ["(0 0 1)", "(0 0 1)", null, "(0 1 0)", "(0 1 0)"], "mean_distance_from_O_to_its_4_nearest_Ta_Å": [2.184, 2.206, 2.231, 2.22, 2.212], "mean_distance_from_an_empty_site_of_C_to_its_neighbours_less_any_that_has_left_its_site_Å": [2.263, 2.279, 2.297, 2.313, 2.329]}, "barrier_eV": [3.325, 3.332, 3.243, 2.974, 2.651]}, "uniaxial_stress_along_[1 0 0]_unless_another_is_named": {"strain_%": [-1.0, 0.0, 1.0], "stress_GPa": [-7.79, 0.0, 7.01], "volume_change_per_unit_strain": 0.72, "lowest_form": {"direction": ["[0 0 1]", null, "[1 0 0]"], "mean_distance_from_O_to_its_6_nearest_Ta_Å": [2.324, 2.332, 2.341], "mean_distance_from_an_empty_site_of_C_to_its_neighbours_Å": [2.261, 2.271, 2.282]}, "saddle": {"direction": ["[0 1 0]", null, "[0 0 1]"], "mean_distance_from_O_to_its_4_nearest_Ta_Å": [2.204, 2.231, 2.227], "mean_distance_from_an_empty_site_of_C_to_its_neighbours_less_any_that_has_left_its_site_Å": [2.285, 2.297, 2.306]}, "barrier_eV": [3.271, 3.243, 3.072]}}, "run_times": ["PBEsol relaxation and search for lower states of the perfect supercell, in the DFT code (128 atoms): 199 s on 32 vCPUs (Intel Xeon).", "PBEsol relaxation and search for lower states, in the DFT code (127 atoms): 1,829 s on 32 vCPUs (Intel Xeon).", "PBEsol relaxations and searches for lower states under strain of the perfect supercell, in the DFT code, 6 runs (128 atoms): 380 to 2,238 s each on 32 vCPUs (AMD EPYC, AMD EPYC 9755, Intel Xeon).", "PBEsol relaxations and searches for lower states under strain, in the DFT code, 3 runs (127 atoms): 2,079 to 3,413 s each on 32 vCPUs (AMD EPYC, Intel Xeon).", "PBEsol relaxations and searches for lower states under strain, in the DFT code, in which at least one calculation stopped for want of memory, 2 runs (127 atoms): 906 to 2,249 s each on 32 vCPUs (Intel Xeon).", "PBEsol saddle search, in the DFT code (127 atoms): 1,134 s on 32 vCPUs (Intel Xeon).", "PBEsol saddle search and search for lower states, in the DFT code, in which at least one calculation stopped for want of memory (127 atoms): 1,217 s on 32 vCPUs (AMD EPYC 9755).", "PBEsol saddle search and search for lower states, in the DFT code (127 atoms): 2,138 s on 32 vCPUs (Intel Xeon).", "PBEsol saddle searches and searches for lower states under strain, in the DFT code, in which at least one calculation stopped for want of memory, 3 runs (127 atoms): 1,523 to 2,543 s each on 32 vCPUs (AMD EPYC 9755, Intel Xeon).", "PBEsol saddle searches and searches for lower states under strain, in the DFT code, 3 runs (127 atoms): 2,528 to 8,417 s each on 32 vCPUs (AMD EPYC, Intel Xeon).", "r²SCAN relaxation and search for lower states of the perfect supercell, in the DFT code (128 atoms): 325 s on 32 vCPUs (Intel Xeon).", "r²SCAN relaxation and search for lower states, in the DFT code (127 atoms): 2,856 s on 32 vCPUs (Intel Xeon).", "r²SCAN saddle search and search for lower states, in the DFT code, in which at least one calculation stopped for want of memory (127 atoms): 1,728 s on 32 vCPUs (Intel Xeon).", "r²SCAN saddle search and search for lower states, in the DFT code (127 atoms): 3,202 s on 32 vCPUs (Intel Xeon).", "RPBE relaxation and search for lower states of the perfect supercell, in the DFT code (128 atoms): 131 s on 32 vCPUs (AMD EPYC).", "RPBE relaxation and search for lower states, in the DFT code (127 atoms): 1,566 s on 32 vCPUs (Intel Xeon).", "RPBE saddle search and search for lower states, in the DFT code, in which at least one calculation stopped for want of memory (127 atoms): 1,540 s on 32 vCPUs (AMD EPYC 9755).", "RPBE saddle search and search for lower states, in the DFT code (127 atoms): 1,416 s on 32 vCPUs (Intel Xeon)."]}